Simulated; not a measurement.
{"series": "Loss of NMe2 from MH3(NMe2) as a radical, in the gas", "what_changes": "the central atom, M", "about": "These values are gathered from the members' own records, and the series may have further members that aren't given here. A pair of members is compared in the methods that have both. The methods disagree on it if two put it in opposite orders, each by more than any stated margin, and it's otherwise too close to tell if one is within that margin. Signs are counted likewise. A percentage is null where the mean size is within the margin. Agreement between methods doesn't show that they're right.", "quantities": [{"quantity": "the reaction's enthalpy at 298 K, in kJ/mol", "methods_and_checks": ["Single points, in Gaussian bases, on PBE0-D3(BJ) structures, with shared vibrational and spin–orbit terms. CCSD(T) is in a triple-zeta basis, with MP2's correction to quadruple zeta. A member may never have been made. The check that follows covers only the members that are marked as within it. On 36 measured main-group bond enthalpies (nearly all to H, halogens or alkyls, and none of them to Ga or In), ωB97M-V is off by a mean of 10 kJ/mol (3.1%), and passes the marks that were set beforehand."], "members": [{"member": "SiH3(NMe2)", "ωB97M-V": 377.5, "PBE0-D3(BJ)": 354.1, "r²SCAN-D4": 338.4, "ωB97M(2)": 380.8, "CCSD(T)": 375.2}, {"member": "GeH3(NMe2)", "ωB97M-V": 292.6, "PBE0-D3(BJ)": 282.4, "r²SCAN-D4": 267.8, "ωB97M(2)": 304.7, "CCSD(T)": 302.7}, {"member": "SnH3(NMe2)", "ωB97M-V": 248.3, "PBE0-D3(BJ)": 236.8, "r²SCAN-D4": 222.8, "ωB97M(2)": 258.2, "CCSD(T)": 256.8}], "agreement": {"margin": 4.0, "all methods": {"on_each_member's_sign": {"agree": 3, "disagree": 0}, "on_each_pair's_order": {"agree": 3, "disagree": 0}}, "PBE0-D3(BJ) against ωB97M-V": {"on_each_member's_sign": {"agree": 3, "disagree": 0}, "on_each_pair's_order": {"agree": 3, "disagree": 0}, "mean_difference": -15.0, "mean_absolute_difference_as_percent_of_the_mean_size": 4.9, "mean_absolute_difference_in_changes_between_members_as_percent_of_their_mean_size": 10.2}, "r²SCAN-D4 against ωB97M-V": {"on_each_member's_sign": {"agree": 3, "disagree": 0}, "on_each_pair's_order": {"agree": 3, "disagree": 0}, "mean_difference": -29.8, "mean_absolute_difference_as_percent_of_the_mean_size": 9.7, "mean_absolute_difference_in_changes_between_members_as_percent_of_their_mean_size": 11.1}, "ωB97M(2) against ωB97M-V": {"on_each_member's_sign": {"agree": 3, "disagree": 0}, "on_each_pair's_order": {"agree": 3, "disagree": 0}, "mean_difference": 8.43, "mean_absolute_difference_as_percent_of_the_mean_size": 2.8, "mean_absolute_difference_in_changes_between_members_as_percent_of_their_mean_size": 6.8}, "CCSD(T) against ωB97M-V": {"on_each_member's_sign": {"agree": 3, "disagree": 0}, "on_each_pair's_order": {"agree": 3, "disagree": 0}, "mean_difference": 5.43, "mean_absolute_difference_as_percent_of_the_mean_size": 2.3, "mean_absolute_difference_in_changes_between_members_as_percent_of_their_mean_size": 9.6}}}, {"quantity": "the length of the bond that breaks, in Å", "methods_and_checks": ["Relaxed in PBE0-D3(BJ), in the DFT code. On 33 measured gas-phase bond lengths, PBE0-D3(BJ) is off by a mean of 0.009 Å (0.5%), and passes the marks that were set beforehand."], "members": [{"member": "SiH3(NMe2)", "PBE0-D3(BJ)": 1.717}, {"member": "GeH3(NMe2)", "PBE0-D3(BJ)": 1.836}, {"member": "SnH3(NMe2)", "PBE0-D3(BJ)": 2.032}]}]}